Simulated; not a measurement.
{"formula": "HfNiPdIn", "space_group": "F-43m", "property": "Bader charges", "method": {"name": "r²SCAN, with Bader's analysis of the density", "program": "our DFT code", "known_error": "In our tests on over 100 crystals, our DFT code's and VASP's mean charges of an element differed by 0.01 e in the median, and by about 0.3 e at most, in perchlorates, where our DFT code's match a calculation with all the electrons."}, "notes": ["A Bader charge is not an oxidation state: in a salt it's usually smaller, and in an alloy it also counts how the atoms share the space.", "Our own script averages the atoms' charges, and gives any maximum of the density on a bond between two like atoms of a non-metal or metalloid to those atoms.", "Electrons between the atoms, as in an electride, count as an atom's unless the density has a maximum there.", "The values leave out spin–orbit coupling."], "structure": {"cell": {"a": 6.404}, "sites": [["Hf", "4a", 0, 0, 0], ["Ni", "4c", 0.25, 0.25, 0.25], ["Pd", "4d", 0.75, 0.75, 0.75], ["In", "4b", 0.5, 0.5, 0.5]], "relaxed_in": "r²SCAN", "starting_structure": "a calculated one from the Open Quantum Materials Database"}, "values": {"mean_charges_e": {"Hf": 1.65, "Ni": -0.73, "Pd": -1.12, "In": 0.19}, "mean_basin_volumes_Å3": {"Hf": 13.6, "Ni": 15.6, "Pd": 19.3, "In": 17.2}}, "ground_state": {"method": "r²SCAN", "program": "our DFT code", "energy_above_hull_meV_per_atom": 53, "magnetic_order": "none"}, "run_times": {"this_property": ["Our DFT code, r²SCAN single point with Bader charges (4 atoms, 15×15×15 k-mesh): 21 s on 4 vCPUs (AMD EPYC)."]}}